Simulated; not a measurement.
{"material": "Hf₂Ni on AlN(0001)", "family": "contacts to nitride semiconductors", "design": {"semiconductor": "AlN", "face": "(0001)", "contact": "Hf2Ni"}, "name": "Hf₂Ni on AlN(0001)", "semiconductor": "AlN", "semiconductor_face": "(0001)", "contact": "Hf2Ni", "contact_structure": "relaxed from COD 1524523", "contact_space_group": "I4/mcm", "spin": "none, so any magnetic order is left out", "terminating_element": null, "segregated_element": null, "method": "Periodic cells of alternating semiconductor and contact, each with two interfaces and its own orientation of the contact, which takes the strain. The learned potential PET-MAD chose each cell's endings and arrangement. Our DFT code then relaxed all but the semiconductor's middle in r²SCAN (PAW, 480 eV). A barrier joins r²SCAN's Fermi level to the bulk's HSE06 band edges through the electrostatic potential in that middle, with spin–orbit coupling in the valence edge. It is the named face's, and the interface energy is the mean of that face's and the opposite one's. The interface energy is against the bulk semiconductor and the strained contact, whose strain energy is the learned potential's, at the chemical potentials given, which are in the middle of any range that is left free, and against the pure element for any added atoms. That with no reservoir has each cell at the potentials that favour it least, of those that the two crystals allow. A relaxation has settled once its forces are under 0.12 eV/Å and the next step promises under 0.03 eV, or once they are under 0.35 eV/Å and two steps have gained under 0.03 eV.", "check_against_measurements": {"summary": "This method failed its comparison with measurements on such contacts. Against published electron barriers of 13 contacts on GaN and AlN, it was 1.16 eV off (root mean square), though studies of n-type and p-type layers differ by more than that among themselves. Within one study, the difference between two contacts was 1.00 eV off, which is worse than the 0.42 eV of predicting none. AlGaN₂, BN, most compounds and interface energies are unchecked. That comparison came before the search was made to favour stoichiometric faces, and a rerun of most of its cases was still worse than predicting none. The calculated gaps of GaN and AlN are 3.15 and 5.61 eV, against a measured 3.43 (Liu et al., MRS Proceedings) and 6.02 (Physical Review B 82, 075208, 2010). So these values are this method's, and aren't known to be a real contact's.", "properties": {}}, "notes": ["on this polar face the barrier is rough, as the potential's slope in the semiconductor's middle is followed in a straight line to the face", "every interface is clean and at 0 K; the search lets the outer 3 to 4 Å of each crystal mix, which for a reactive metal can take up most or all of the contact, as that may be only 11 Å thick", "the search is short and can miss the lowest arrangement, and the barriers have no image lowering or band bending", "the k-mesh is shifted to leave out the zone's centre, so states at a band's very edge aren't sampled; a negative barrier means that the Fermi level lies in the band, and its size is rough", "VASP supplied the band edges' small steps from the k-mesh to the true extrema, and the spin–orbit shift", "in choosing the cells, any more or less N than a stoichiometric face has was priced at whichever end of the semiconductor's range of chemical potentials favours it least", "the search could add or remove outer atoms, so the element that meets the contact needn't be the one that usually ends this face"], "caution": "Some of these results are doubtful; see the notes after them.", "electron_barrier_eV": 2.62, "hole_barrier_eV": 2.99, "hse06_band_gap_eV": 5.61, "interface_energy_J_per_m2": 1.31, "interface_energy_with_no_reservoir_J_per_m2": 1.68, "values_are": "means over the cells", "cells_without_a_result": 0, "barrier_standard_error_eV": 0.16, "barrier_standard_error_is": "from the 0.27 eV by which such a contact's cells usually scatter", "chemical_potentials_against_the_elements_eV": {"Al": -1.63, "N": -1.63, "Hf": -0.24, "Ni": -0.48}, "cells": [{"contact_face": "(110)", "contact_strains_percent": [3.4, 2.8], "area_angstrom2": 25.1, "formula": "Al27Hf14N27Ni7", "electron_barrier_eV": 2.49, "hole_barrier_eV": 3.12, "interface_energy_J_per_m2": 1.42, "rough_electron_barrier_at_the_opposite_face_eV": 1.41, "k_mesh": [6, 6, 1], "largest_force_eV_per_angstrom": 0.057, "relaxation_settled": true, "thickest_mixed_layer_angstrom": 0.0, "contact_atoms": 21, "contact_atoms_over_3.6_angstrom_from_the_semiconductors": 16, "structure_from_the_learned_potential": {"lattice_angstrom": [[0.0, 5.38, 0.0], [-4.659, -2.69, 0.0], [1.543, 1.843, 37.788]], "species": ["Hf", "Hf", "Hf", "N", "N", "N", "Al", "Al", "Al", "N", "N", "N", "Al", "Al", "Al", "N", "N", "N", "Al", "Al", "Al", "N", "N", "N", "Al", "Al", "Al", "N", "N", "N", "Al", "Al", "Al", "N", "N", "N", "Al", "Al", "Al", "N", "N", "N", "Al", "Al", "Al", "N", "N", "N", "Al", "Al", "Al", "N", "N", "N", "Al", "Al", "Al", "Ni", "Hf", "Hf", "Hf", "Ni", "Ni", "Hf", "Hf", "Hf", "Hf", "Ni", "Ni", "Hf", "Hf", "Hf", "Hf", "Ni", "Ni"], "cartesian_positions_angstrom": [[-1.554, 0.833, -13.318], [-3.064, 3.552, -12.042], [-0.033, 3.555, -12.039], [-4.597, 2.655, -10.346], [-3.166, -0.034, -10.346], [-1.553, 2.751, -10.345], [-1.552, -0.839, -9.662], [-3.058, 1.76, -9.654], [-0.046, 1.759, -9.656], [-1.552, -0.884, -7.799], [-3.094, 1.785, -7.796], [-0.012, 1.786, -7.797], [-1.554, 2.696, -7.159], [-4.655, 2.686, -7.159], [-3.11, -0.004, -7.159], [-3.109, -0.002, -5.289], [0.002, -0.002, -5.289], [-1.553, 2.692, -5.289], [-0.001, 1.792, -4.664], [-1.554, 4.484, -4.663], [-3.105, 1.792, -4.664], [0.0, 1.793, -2.781], [-1.553, 4.483, -2.781], [-3.106, 1.793, -2.781], [-3.106, 0.0, -2.193], [0.0, 0.0, -2.193], [-1.553, 2.69, -2.193], [-3.106, 0.0, -0.294], [0.0, 0.0, -0.294], [-1.553, 2.69, -0.294], [0.0, 1.793, 0.294], [-1.553, 4.483, 0.294], [-3.106, 1.793, 0.294], [0.0, 1.793, 2.193], [-1.553, 4.483, 2.193], [-3.106, 1.793, 2.193], [-3.106, 0.0, 2.781], [0.0, 0.0, 2.781], [-1.553, 2.69, 2.781], [-3.106, 0.0, 4.688], [0.0, 0.0, 4.701], [-1.553, 2.69, 4.688], [0.0, 1.8, 5.26], [-1.558, 4.48, 5.26], [-3.1, 1.79, 5.26], [-1.564, -0.902, 7.179], [0.001, 1.808, 7.179], [-3.094, 1.788, 7.18], [0.0, 0.002, 7.695], [-1.552, 2.692, 7.751], [-3.105, 0.001, 7.752], [-0.002, 0.002, 9.571], [-1.555, 2.691, 9.706], [-3.106, -0.0, 9.708], [-3.133, 1.808, 10.248], [-0.002, 1.765, 10.252], [-1.527, 4.499, 10.255], [-4.65, 2.691, 11.89], [-3.122, 0.001, 12.754], [-1.556, 2.691, 12.755], [-0.014, 5.366, 14.224], [-2.348, -1.358, 14.892], [-2.334, 1.331, 14.895], [-0.013, 2.68, 15.646], [-1.536, -0.02, 17.142], [-3.138, 2.67, 17.143], [-0.009, 2.67, 18.609], [-2.338, 1.322, 19.328], [-2.337, 4.012, 19.329], [-0.008, 5.359, 20.035], [-1.516, 2.667, 21.518], [-3.15, -0.024, 21.52], [-0.008, 5.38, 23.02], [-2.322, 4.027, 23.736], [-2.35, 1.339, 23.735]]}, "structure_relaxed_in_r2scan": {"lattice_angstrom": [[0.0, 5.38, 0.0], [-4.659, -2.69, 0.0], [1.544, 1.838, 37.792]], "species": ["Hf", "Hf", "Hf", "N", "N", "N", "Al", "Al", "Al", "N", "N", "N", "Al", "Al", "Al", "N", "N", "N", "Al", "Al", "Al", "N", "N", "N", "Al", "Al", "Al", "N", "N", "N", "Al", "Al", "Al", "N", "N", "N", "Al", "Al", "Al", "N", "N", "N", "Al", "Al", "Al", "N", "N", "N", "Al", "Al", "Al", "N", "N", "N", "Al", "Al", "Al", "Ni", "Hf", "Hf", "Hf", "Ni", "Ni", "Hf", "Hf", "Hf", "Hf", "Ni", "Ni", "Hf", "Hf", "Hf", "Hf", "Ni", "Ni"], "cartesian_positions_angstrom": [[-1.555, 0.876, -13.448], [-3.067, 3.567, -12.024], [-0.04, 3.568, -12.025], [-4.594, 2.658, -10.286], [-3.17, -0.032, -10.285], [-1.553, 2.757, -10.293], [-1.553, -0.83, -9.662], [-3.058, 1.761, -9.653], [-0.047, 1.761, -9.654], [-1.553, -0.886, -7.766], [-3.095, 1.787, -7.761], [-0.011, 1.787, -7.761], [-1.553, 2.696, -7.17], [-4.655, 2.686, -7.171], [-3.11, -0.004, -7.171], [-3.108, -0.001, -5.274], [0.002, -0.002, -5.274], [-1.553, 2.692, -5.274], [-0.0, 1.793, -4.678], [-1.553, 4.484, -4.677], [-3.105, 1.793, -4.678], [0.0, 1.793, -2.781], [-1.553, 4.483, -2.781], [-3.106, 1.793, -2.781], [-3.106, 0.0, -2.193], [0.0, 0.0, -2.193], [-1.553, 2.69, -2.193], [-3.106, 0.0, -0.294], [0.0, 0.0, -0.294], [-1.553, 2.69, -0.294], [0.0, 1.793, 0.294], [-1.553, 4.483, 0.294], [-3.106, 1.793, 0.294], [0.0, 1.793, 2.193], [-1.553, 4.483, 2.193], [-3.106, 1.793, 2.193], [-3.106, 0.0, 2.781], [0.0, 0.0, 2.781], [-1.553, 2.69, 2.781], [-3.106, -0.001, 4.675], [-0.0, -0.0, 4.681], [-1.553, 2.689, 4.675], [-0.0, 1.796, 5.273], [-1.556, 4.481, 5.273], [-3.104, 1.791, 5.273], [-1.559, -0.9, 7.17], [-0.001, 1.798, 7.171], [-3.101, 1.789, 7.17], [-0.0, -0.002, 7.75], [-1.554, 2.689, 7.774], [-3.106, -0.001, 7.774], [0.0, -0.004, 9.619], [-1.553, 2.688, 9.682], [-3.107, -0.002, 9.682], [-3.106, 1.791, 10.292], [-0.0, 1.785, 10.286], [-1.553, 4.482, 10.29], [-4.658, 2.676, 11.914], [-3.134, 0.021, 12.832], [-1.532, 2.713, 12.831], [-0.009, 5.386, 14.266], [-2.342, -1.344, 14.942], [-2.326, 1.345, 14.947], [-0.003, 2.696, 15.679], [-1.538, -0.021, 17.177], [-3.126, 2.666, 17.176], [-0.005, 2.669, 18.652], [-2.331, 1.32, 19.364], [-2.336, 4.01, 19.364], [-0.004, 5.359, 20.041], [-1.52, 2.67, 21.54], [-3.151, -0.019, 21.54], [-0.008, 5.403, 23.016], [-2.329, 4.038, 23.78], [-2.346, 1.349, 23.782]]}}, {"contact_face": "(112)", "contact_strains_percent": [3.4, 3.2], "area_angstrom2": 50.1, "formula": "Al54Hf23N54Ni14", "electron_barrier_eV": 2.55, "hole_barrier_eV": 3.06, "interface_energy_J_per_m2": 1.62, "rough_electron_barrier_at_the_opposite_face_eV": 1.84, "k_mesh": [6, 4, 1], "largest_force_eV_per_angstrom": 0.052, "relaxation_settled": true, "thickest_mixed_layer_angstrom": 2.2, "contact_atoms": 37, "contact_atoms_over_3.6_angstrom_from_the_semiconductors": 21, "structure_from_the_learned_potential": {"lattice_angstrom": [[0.0, 5.38, 0.0], [-9.318, 0.0, 0.0], [-1.393, -0.342, 35.781]], "species": ["Hf", "Hf", "Ni", "Ni", "Hf", "Hf", "Ni", "Ni", "Ni", "Hf", "Hf", "N", "N", "N", "N", "N", "N", "Al", "Al", "Al", "Al", "Al", "Al", "N", "N", "N", "N", "N", "N", "Al", "Al", "Al", "Al", "Al", "Al", "N", "N", "N", "N", "N", "N", "Al", "Al", "Al", "Al", "Al", "Al", "N", "N", "N", "N", "N", "N", "Al", "Al", "Al", "Al", "Al", "Al", "N", "N", "N", "N", "N", "N", "Al", "Al", "Al", "Al", "Al", "Al", "N", "N", "N", "N", "N", "N", "Al", "Al", "Al", "Al", "Al", "Al", "N", "N", "N", "N", "N", "N", "Al", "Al", "Al", "Al", "Al", "Al", "N", "N", "N", "N", "N", "N", "Al", "Al", "Al", "Al", "Al", "Al", "N", "N", "N", "N", "N", "N", "Al", "Al", "Al", "Al", "Al", "Hf", "Ni", "Ni", "Al", "Ni", "Hf", "Hf", "Hf", "Hf", "Ni", "Ni", "Hf", "Hf", "Hf", "Hf", "Ni", "Ni", "Hf", "Hf", "Hf", "Hf", "Ni", "Ni", "Hf", "Hf", "Hf", "Hf"], "cartesian_positions_angstrom": [[-9.28, 2.331, -14.185], [-6.242, 2.335, -14.182], [-0.696, 5.025, -14.073], [-5.514, 5.03, -14.073], [-3.11, 3.643, -13.326], [-7.76, 5.27, -12.49], [-7.764, 2.433, -12.068], [-5.45, 3.598, -12.017], [-0.758, 3.593, -12.019], [-1.531, 0.913, -11.983], [-4.675, 0.917, -11.979], [-6.211, -0.001, -10.394], [-0.003, -0.0, -10.393], [-3.107, 0.08, -10.36], [-1.528, 2.624, -10.335], [-4.682, 2.625, -10.333], [-7.763, 2.711, -10.142], [-4.647, 4.439, -9.705], [-1.565, 4.439, -9.706], [-6.252, 1.796, -9.631], [-9.276, 1.796, -9.632], [-7.765, 4.484, -9.636], [-3.104, 1.843, -9.626], [-4.655, 4.476, -7.828], [-1.558, 4.476, -7.828], [-3.106, 1.804, -7.776], [-7.765, 4.502, -7.773], [-6.203, 1.782, -7.764], [-0.009, 1.782, -7.765], [-3.106, 5.377, -7.18], [-7.765, 2.689, -7.166], [-6.204, 5.376, -7.156], [-0.009, -0.003, -7.157], [-4.662, 2.692, -7.155], [-1.551, 2.692, -7.155], [-6.206, 5.375, -5.28], [-7.765, 2.689, -5.285], [-3.106, 5.378, -5.299], [-4.658, 2.693, -5.282], [-0.006, -0.005, -5.281], [-1.554, 2.693, -5.282], [-7.765, 4.481, -4.669], [0.0, 1.793, -4.67], [-4.656, 4.483, -4.664], [-6.213, 1.793, -4.669], [-1.557, 4.483, -4.664], [-3.106, 1.792, -4.67], [-7.765, 4.483, -2.781], [0.0, 1.793, -2.781], [-4.659, 4.483, -2.781], [-6.212, 1.793, -2.781], [-1.553, 4.483, -2.781], [-3.106, 1.793, -2.781], [-6.212, 5.38, -2.193], [-7.765, 2.69, -2.193], [-3.106, 5.38, -2.193], [-4.659, 2.69, -2.193], [0.0, 0.0, -2.193], [-1.553, 2.69, -2.193], [-6.212, 5.38, -0.294], [-7.765, 2.69, -0.294], [-3.106, 5.38, -0.294], [-4.659, 2.69, -0.294], [0.0, 0.0, -0.294], [-1.553, 2.69, -0.294], [-7.765, 4.483, 0.294], [0.0, 1.793, 0.294], [-4.659, 4.483, 0.294], [-6.212, 1.793, 0.294], [-1.553, 4.483, 0.294], [-3.106, 1.793, 0.294], [-7.765, 4.483, 2.193], [0.0, 1.793, 2.193], [-4.659, 4.483, 2.193], [-6.212, 1.793, 2.193], [-1.553, 4.483, 2.193], [-3.106, 1.793, 2.193], [-6.212, 5.38, 2.781], [-7.765, 2.69, 2.781], [-3.106, 5.38, 2.781], [-4.659, 2.69, 2.781], [0.0, 0.0, 2.781], [-1.553, 2.69, 2.781], [-6.213, 5.379, 4.687], [-7.772, 2.687, 4.692], [-3.098, 5.383, 4.687], [-4.654, 2.687, 4.688], [-0.005, 0.004, 4.694], [-1.551, 2.69, 4.692], [-7.772, 4.484, 5.254], [-0.008, 1.793, 5.279], [-4.651, 4.486, 5.244], [-6.213, 1.797, 5.251], [-1.553, 4.479, 5.274], [-3.098, 1.793, 5.269], [-4.646, 4.493, 7.141], [-7.77, 4.483, 7.162], [-6.21, 1.804, 7.168], [-3.097, 1.795, 7.192], [-1.552, 4.471, 7.195], [-0.012, 1.793, 7.218], [-6.204, 5.374, 7.685], [-4.651, 2.712, 7.706], [-7.764, 2.698, 7.727], [-0.003, 5.363, 7.76], [-3.104, 5.376, 7.755], [-1.565, 2.696, 7.794], [-6.194, 5.309, 9.575], [-4.609, 2.753, 9.62], [-7.8, 2.712, 9.664], [-3.105, -0.001, 9.659], [-0.004, 5.347, 9.672], [-1.578, 2.694, 9.792], [-0.004, 1.776, 10.224], [-3.142, 1.77, 10.291], [-7.729, 4.481, 10.316], [-4.646, 4.51, 10.35], [-1.584, 4.518, 10.411], [-6.159, 1.748, 10.497], [-9.139, 0.168, 11.945], [-6.676, 4.842, 12.667], [-4.327, 0.754, 12.653], [-2.135, 4.85, 12.885], [-1.5, 2.275, 12.879], [-7.768, 2.344, 13.016], [-4.507, 3.472, 13.471], [-9.164, 4.872, 14.282], [-6.774, 3.473, 15.036], [-2.221, 3.432, 15.066], [-6.039, 0.766, 15.055], [-2.958, 0.765, 15.167], [-9.2, 2.157, 15.765], [-4.49, 3.411, 16.542], [-6.825, 2.062, 17.254], [-2.173, 2.054, 17.316], [-1.342, 4.728, 17.286], [-7.648, 4.744, 17.253], [-4.521, 0.695, 18.0], [-9.147, 2.026, 18.73], [-2.185, 0.67, 19.46], [-6.817, 0.668, 19.446], [-5.994, 3.376, 19.47], [-3.026, 3.383, 19.488], [-9.154, 4.695, 20.157], [-4.506, 0.626, 21.042]]}, "structure_relaxed_in_r2scan": {"lattice_angstrom": [[0.0, 5.38, 0.0], [-9.318, 0.0, 0.0], [-1.411, -0.339, 35.69]], "species": ["Hf", "Hf", "Ni", "Ni", "Hf", "Hf", "Ni", "Ni", "Ni", "Hf", "Hf", "N", "N", "N", "N", "N", "N", "Al", "Al", "Al", "Al", "Al", "Al", "N", "N", "N", "N", "N", "N", "Al", "Al", "Al", "Al", "Al", "Al", "N", "N", "N", "N", "N", "N", "Al", "Al", "Al", "Al", "Al", "Al", "N", "N", "N", "N", "N", "N", "Al", "Al", "Al", "Al", "Al", "Al", "N", "N", "N", "N", "N", "N", "Al", "Al", "Al", "Al", "Al", "Al", "N", "N", "N", "N", "N", "N", "Al", "Al", "Al", "Al", "Al", "Al", "N", "N", "N", "N", "N", "N", "Al", "Al", "Al", "Al", "Al", "Al", "N", "N", "N", "N", "N", "N", "Al", "Al", "Al", "Al", "Al", "Al", "N", "N", "N", "N", "N", "N", "Al", "Al", "Al", "Al", "Al", "Hf", "Ni", "Ni", "Al", "Ni", "Hf", "Hf", "Hf", "Hf", "Ni", "Ni", "Hf", "Hf", "Hf", "Hf", "Ni", "Ni", "Hf", "Hf", "Hf", "Hf", "Ni", "Ni", "Hf", "Hf", "Hf", "Hf"], "cartesian_positions_angstrom": [[-9.278, 2.274, -14.164], [-6.258, 2.28, -14.16], [-0.68, 4.978, -14.075], [-5.545, 4.987, -14.072], [-3.115, 3.598, -13.39], [-7.772, 5.083, -12.449], [-7.768, 2.463, -12.05], [-5.421, 3.548, -12.028], [-0.802, 3.539, -12.032], [-1.533, 0.859, -11.996], [-4.686, 0.866, -11.99], [-6.221, 0.006, -10.324], [0.009, 0.006, -10.326], [-3.106, 0.076, -10.314], [-1.532, 2.63, -10.299], [-4.681, 2.63, -10.299], [-7.765, 2.721, -10.084], [-4.649, 4.44, -9.71], [-1.563, 4.44, -9.711], [-6.251, 1.799, -9.643], [-9.28, 1.798, -9.645], [-7.765, 4.492, -9.604], [-3.106, 1.845, -9.635], [-4.655, 4.478, -7.802], [-1.556, 4.478, -7.802], [-3.106, 1.805, -7.756], [-7.765, 4.505, -7.724], [-6.2, 1.785, -7.74], [-0.012, 1.785, -7.741], [-3.106, 5.379, -7.193], [-7.765, 2.687, -7.18], [-6.2, 5.381, -7.16], [-0.012, 0.002, -7.16], [-4.661, 2.694, -7.165], [-1.551, 2.694, -7.166], [-6.204, 5.377, -5.266], [-7.765, 2.689, -5.274], [-3.106, 5.38, -5.288], [-4.657, 2.695, -5.27], [-0.008, -0.002, -5.266], [-1.555, 2.695, -5.271], [-7.765, 4.481, -4.682], [0.0, 1.795, -4.68], [-4.655, 4.485, -4.674], [-6.212, 1.795, -4.68], [-1.557, 4.485, -4.674], [-3.106, 1.794, -4.681], [-7.765, 4.483, -2.781], [0.0, 1.793, -2.781], [-4.659, 4.483, -2.781], [-6.212, 1.793, -2.781], [-1.553, 4.483, -2.781], [-3.106, 1.793, -2.781], [-6.212, 5.38, -2.193], [-7.765, 2.69, -2.193], [-3.106, 5.38, -2.193], [-4.659, 2.69, -2.193], [0.0, 0.0, -2.193], [-1.553, 2.69, -2.193], [-6.212, 5.38, -0.294], [-7.765, 2.69, -0.294], [-3.106, 5.38, -0.294], [-4.659, 2.69, -0.294], [0.0, 0.0, -0.294], [-1.553, 2.69, -0.294], [-7.765, 4.483, 0.294], [0.0, 1.793, 0.294], [-4.659, 4.483, 0.294], [-6.212, 1.793, 0.294], [-1.553, 4.483, 0.294], [-3.106, 1.793, 0.294], [-7.765, 4.483, 2.193], [0.0, 1.793, 2.193], [-4.659, 4.483, 2.193], [-6.212, 1.793, 2.193], [-1.553, 4.483, 2.193], [-3.106, 1.793, 2.193], [-6.212, 5.38, 2.781], [-7.765, 2.69, 2.781], [-3.106, 5.38, 2.781], [-4.659, 2.69, 2.781], [0.0, 0.0, 2.781], [-1.553, 2.69, 2.781], [-6.213, 5.379, 4.676], [-7.768, 2.686, 4.682], [-3.097, 5.38, 4.676], [-4.656, 2.686, 4.678], [-0.001, 0.001, 4.683], [-1.549, 2.688, 4.678], [-7.768, 4.481, 5.269], [-0.004, 1.791, 5.288], [-4.652, 4.485, 5.254], [-6.212, 1.793, 5.269], [-1.549, 4.475, 5.28], [-3.097, 1.792, 5.274], [-4.648, 4.49, 7.137], [-7.766, 4.477, 7.163], [-6.21, 1.796, 7.173], [-3.095, 1.794, 7.174], [-1.548, 4.468, 7.179], [-0.009, 1.789, 7.201], [-6.202, 5.365, 7.729], [-4.648, 2.708, 7.727], [-7.767, 2.691, 7.762], [0.001, 5.362, 7.784], [-3.1, 5.374, 7.762], [-1.56, 2.691, 7.813], [-6.187, 5.3, 9.605], [-4.597, 2.751, 9.614], [-7.806, 2.702, 9.673], [-3.098, 0.007, 9.639], [0.002, 5.353, 9.666], [-1.575, 2.692, 9.766], [-0.014, 1.777, 10.292], [-3.136, 1.769, 10.303], [-7.735, 4.476, 10.358], [-4.612, 4.512, 10.386], [-1.586, 4.514, 10.399], [-6.146, 1.764, 10.503], [-9.214, 0.087, 11.982], [-6.782, 4.955, 12.751], [-4.383, 0.827, 12.665], [-2.214, 4.889, 12.864], [-1.514, 2.352, 12.922], [-7.803, 2.42, 13.036], [-4.585, 3.549, 13.455], [-9.22, 4.961, 14.324], [-6.791, 3.537, 15.054], [-2.279, 3.482, 15.079], [-6.074, 0.817, 15.042], [-3.009, 0.776, 15.149], [-9.228, 2.246, 15.781], [-4.537, 3.433, 16.533], [-6.876, 2.089, 17.233], [-2.196, 2.09, 17.273], [-1.368, 4.774, 17.273], [-7.693, 4.792, 17.244], [-4.553, 0.73, 17.937], [-9.18, 2.003, 18.71], [-2.235, 0.642, 19.408], [-6.828, 0.646, 19.398], [-6.016, 3.363, 19.416], [-3.062, 3.354, 19.431], [-9.178, 4.68, 20.11], [-4.53, 0.58, 20.966]]}}, {"contact_face": "(100)", "contact_strains_percent": [2.8, -2.5], "area_angstrom2": 33.4, "formula": "Al34Hf18N36Ni8", "electron_barrier_eV": 2.83, "hole_barrier_eV": 2.78, "interface_energy_J_per_m2": 0.9, "rough_electron_barrier_at_the_opposite_face_eV": 0.55, "k_mesh": [6, 4, 1], "largest_force_eV_per_angstrom": 0.049, "relaxation_settled": true, "thickest_mixed_layer_angstrom": 0.0, "contact_atoms": 26, "contact_atoms_over_3.6_angstrom_from_the_semiconductors": 16, "structure_from_the_learned_potential": {"lattice_angstrom": [[0.0, 5.38, 0.0], [-6.212, 0.0, 0.0], [-0.002, -1.954, 35.625]], "species": ["Hf", "Hf", "Ni", "Ni", "Hf", "Hf", "Hf", "Hf", "N", "N", "N", "N", "Al", "Al", "Al", "Al", "N", "N", "N", "N", "Al", "Al", "Al", "Al", "N", "N", "N", "N", "Al", "Al", "Al", "Al", "N", "N", "N", "N", "Al", "Al", "Al", "Al", "N", "N", "N", "N", "Al", "Al", "Al", "Al", "N", "N", "N", "N", "Al", "Al", "Al", "Al", "N", "N", "N", "N", "Al", "Al", "Al", "Al", "N", "N", "N", "N", "Al", "Al", "Al", "Al", "N", "N", "N", "N", "Al", "Al", "Hf", "Hf", "Ni", "Ni", "Hf", "Hf", "Hf", "Hf", "Ni", "Ni", "Hf", "Hf", "Hf", "Hf", "Ni", "Ni", "Hf", "Hf"], "cartesian_positions_angstrom": [[-0.176, 1.004, -14.757], [-4.478, 3.697, -14.76], [-2.331, 2.276, -13.915], [-2.327, 4.968, -13.914], [-4.542, 0.864, -12.414], [-0.111, 3.552, -12.424], [-1.5, 0.877, -11.959], [-3.151, 3.568, -11.959], [-4.651, 2.707, -10.366], [-0.006, 0.018, -10.365], [-1.554, 2.67, -10.344], [-3.103, 5.359, -10.344], [-6.174, 1.813, -9.673], [-4.694, 4.502, -9.673], [-3.134, 1.768, -9.644], [-1.521, 4.458, -9.644], [-6.206, 1.795, -7.813], [-4.664, 4.484, -7.814], [-1.55, 4.479, -7.799], [-3.109, 1.79, -7.8], [-1.551, 2.684, -7.159], [-3.109, 5.374, -7.16], [-4.661, 2.693, -7.158], [-6.211, 0.003, -7.158], [-3.106, 5.377, -5.295], [-4.659, 2.69, -5.294], [-0.0, 0.001, -5.294], [-1.553, 2.687, -5.295], [-4.66, 4.483, -4.66], [0.0, 1.793, -4.66], [-1.553, 4.481, -4.662], [-3.106, 1.791, -4.662], [-4.659, 4.483, -2.781], [0.0, 1.793, -2.781], [-1.553, 4.483, -2.781], [-3.106, 1.793, -2.781], [-3.106, 5.38, -2.193], [-4.659, 2.69, -2.193], [0.0, 0.0, -2.193], [-1.553, 2.69, -2.193], [-3.106, 5.38, -0.294], [-4.659, 2.69, -0.294], [0.0, 0.0, -0.294], [-1.553, 2.69, -0.294], [-4.659, 4.483, 0.294], [0.0, 1.793, 0.294], [-1.553, 4.483, 0.294], [-3.106, 1.793, 0.294], [-4.659, 4.483, 2.193], [0.0, 1.793, 2.193], [-1.553, 4.483, 2.193], [-3.106, 1.793, 2.193], [-3.106, 5.38, 2.781], [-4.659, 2.69, 2.781], [0.0, 0.0, 2.781], [-1.553, 2.69, 2.781], [-3.102, 5.38, 4.684], [-4.659, 2.69, 4.693], [0.0, 0.0, 4.693], [-1.557, 2.69, 4.684], [-4.652, 4.488, 5.261], [-0.007, 1.798, 5.261], [-1.554, 4.479, 5.264], [-3.105, 1.789, 5.264], [-0.018, 1.802, 7.174], [-4.64, 4.493, 7.174], [-3.107, 1.786, 7.18], [-1.551, 4.476, 7.181], [-6.206, 0.003, 7.712], [-4.664, 2.693, 7.71], [-1.573, 2.69, 7.768], [-3.086, 0.0, 7.769], [-4.723, 2.723, 9.608], [-6.151, 0.035, 9.612], [-1.597, 2.649, 9.716], [-3.065, 5.339, 9.718], [-0.016, 1.798, 10.298], [-4.645, 4.484, 10.3], [-1.402, 4.469, 10.707], [-3.264, 1.781, 10.709], [-5.408, 0.479, 12.302], [-5.47, 3.169, 12.306], [-3.333, 4.434, 13.27], [-1.331, 1.748, 13.273], [-4.395, 1.743, 14.322], [-0.268, 4.432, 14.326], [-2.329, 3.079, 15.376], [-2.329, 0.391, 15.376], [-0.267, 1.728, 16.475], [-4.387, 4.415, 16.473], [-1.27, 4.422, 17.551], [-3.383, 1.728, 17.55], [-5.43, 0.376, 18.666], [-5.437, 3.066, 18.665], [-3.399, 4.399, 19.707], [-1.255, 1.708, 19.714]]}, "structure_relaxed_in_r2scan": {"lattice_angstrom": [[0.0, 5.38, 0.0], [-6.212, 0.0, 0.0], [-0.002, -1.913, 35.615]], "species": ["Hf", "Hf", "Ni", "Ni", "Hf", "Hf", "Hf", "Hf", "N", "N", "N", "N", "Al", "Al", "Al", "Al", "N", "N", "N", "N", "Al", "Al", "Al", "Al", "N", "N", "N", "N", "Al", "Al", "Al", "Al", "N", "N", "N", "N", "Al", "Al", "Al", "Al", "N", "N", "N", "N", "Al", "Al", "Al", "Al", "N", "N", "N", "N", "Al", "Al", "Al", "Al", "N", "N", "N", "N", "Al", "Al", "Al", "Al", "N", "N", "N", "N", "Al", "Al", "Al", "Al", "N", "N", "N", "N", "Al", "Al", "Hf", "Hf", "Ni", "Ni", "Hf", "Hf", "Hf", "Hf", "Ni", "Ni", "Hf", "Hf", "Hf", "Hf", "Ni", "Ni", "Hf", "Hf"], "cartesian_positions_angstrom": [[-0.171, 0.964, -14.734], [-4.485, 3.654, -14.736], [-2.301, 2.292, -13.899], [-2.36, 4.983, -13.899], [-4.56, 0.902, -12.315], [-0.101, 3.593, -12.323], [-1.53, 0.91, -11.935], [-3.13, 3.6, -11.935], [-4.655, 2.706, -10.304], [-0.004, 0.017, -10.305], [-1.555, 2.676, -10.271], [-3.105, 5.366, -10.271], [-6.18, 1.813, -9.669], [-4.691, 4.502, -9.669], [-3.132, 1.777, -9.646], [-1.527, 4.466, -9.647], [-6.206, 1.793, -7.775], [-4.665, 4.483, -7.775], [-1.549, 4.482, -7.765], [-3.11, 1.791, -7.764], [-1.55, 2.686, -7.173], [-3.108, 5.375, -7.173], [-4.66, 2.694, -7.167], [-6.21, 0.004, -7.167], [-3.106, 5.378, -5.279], [-4.659, 2.692, -5.276], [0.0, 0.002, -5.276], [-1.552, 2.689, -5.28], [-4.659, 4.484, -4.673], [0.0, 1.794, -4.672], [-1.553, 4.482, -4.675], [-3.106, 1.792, -4.675], [-4.659, 4.483, -2.781], [0.0, 1.793, -2.781], [-1.553, 4.483, -2.781], [-3.106, 1.793, -2.781], [-3.106, 5.38, -2.193], [-4.659, 2.69, -2.193], [0.0, 0.0, -2.193], [-1.553, 2.69, -2.193], [-3.106, 5.38, -0.294], [-4.659, 2.69, -0.294], [0.0, 0.0, -0.294], [-1.553, 2.69, -0.294], [-4.659, 4.483, 0.294], [0.0, 1.793, 0.294], [-1.553, 4.483, 0.294], [-3.106, 1.793, 0.294], [-4.659, 4.483, 2.193], [0.0, 1.793, 2.193], [-1.553, 4.483, 2.193], [-3.106, 1.793, 2.193], [-3.106, 5.38, 2.781], [-4.659, 2.69, 2.781], [0.0, 0.0, 2.781], [-1.553, 2.69, 2.781], [-3.102, 5.38, 4.669], [-4.659, 2.689, 4.676], [-0.0, -0.001, 4.676], [-1.557, 2.69, 4.669], [-4.652, 4.486, 5.275], [-0.007, 1.796, 5.275], [-1.555, 4.478, 5.281], [-3.104, 1.788, 5.281], [-0.017, 1.798, 7.164], [-4.642, 4.488, 7.165], [-3.106, 1.784, 7.176], [-1.553, 4.474, 7.176], [-6.206, -0.001, 7.743], [-4.666, 2.689, 7.743], [-1.568, 2.687, 7.802], [-3.091, -0.002, 7.802], [-4.713, 2.717, 9.612], [-6.158, 0.027, 9.611], [-1.581, 2.654, 9.711], [-3.079, 5.344, 9.711], [-0.01, 1.797, 10.356], [-4.65, 4.487, 10.356], [-1.407, 4.479, 10.72], [-3.253, 1.79, 10.721], [-5.37, 0.538, 12.359], [-5.502, 3.228, 12.359], [-3.375, 4.46, 13.304], [-1.284, 1.77, 13.304], [-4.347, 1.775, 14.368], [-0.309, 4.465, 14.37], [-2.317, 3.092, 15.415], [-2.34, 0.403, 15.415], [-0.28, 1.737, 16.51], [-4.376, 4.428, 16.51], [-1.282, 4.424, 17.608], [-3.373, 1.735, 17.609], [-5.435, 0.387, 18.682], [-5.434, 3.076, 18.682], [-3.421, 4.42, 19.742], [-1.234, 1.73, 19.747]]}}], "notes_on_the_results": {"notes": ["in 1 of its 3 cells the two crystals have mixed, so the interface isn't abrupt: the barrier there is that of the mixed layer found, and not of the contact's own crystal and face, and the interface energy includes the heat of that reaction, as far as this thin cell and short search let it go", "the search could add or remove atoms at the chemical potentials given, as if from a reservoir, and the interface energy includes what that gained; had the two crystals been their only source, with pure elements left over, the same cells would give 1.68 J/m², or less if those elements reacted in turn"]}, "run_times": ["structure search with the learned potential PET-MAD, 3 runs (75 to 145 atoms): 292 to 686 s each on 16 vCPUs (AMD EPYC, Intel Xeon).", "r²SCAN relaxation in our DFT code, 3 runs (75 to 145 atoms): 179 to 335 s each on 16 vCPUs (Intel Xeon).", "r²SCAN single point in our DFT code (75 atoms): 752 s on 16 vCPUs (Intel Xeon).", "r²SCAN single point in our DFT code, 2 runs (96 to 145 atoms): 109 to 568 s each on 16 vCPUs (Intel Xeon)."]}